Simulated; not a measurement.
{"formula": "Ta4MnRu3", "space_group": "Pmmm", "property": "magnetic moments under pressure", "method": {"name": "r²SCAN, from cells of slightly less and more volume with the shape and atoms relaxed, at 0 K", "program": "dft", "known_error": "In our tests of r²SCAN on three strongly magnetic metals, the net moment's fall with pressure was within 12% of the measured one in two of them, but three times too small in YFe₂, and in 29 crystals whose d ln m/d ln V was 1 or more, another meta-GGA found no magnetic order in half, and typically differed by a factor of two in the rest."}, "notes": ["The values leave out spin–orbit coupling.", "The remaining notes are on the crystal's structure and ground state.", "r²SCAN can give a metal moments that are too large, or that the real one lacks, and can choose the wrong order."], "caution": "Some of these results are doubtful; see the notes after them.", "values": {"log_moment_slope_with_log_volume": 5.92, "hydrostatic_bulk_modulus_GPa": 243}, "structure": {"cell": {"a": 3.099, "b": 4.467, "c": 8.911}, "sites": [["Ta", "1a", 0, 0, 0], ["Ta", "1c", 0, 0, 0.5], ["Ta", "2r", 0, 0.5, 0.2358], ["Mn", "1f", 0.5, 0.5, 0], ["Ru", "1h", 0.5, 0.5, 0.5], ["Ru", "2s", 0.5, 0, 0.2579]], "relaxed_in": "r²SCAN", "starting_structure": "a calculated one from the Alexandria database"}, "ground_state": {"method": "r²SCAN", "program": "dft", "energy_above_hull_meV_per_atom": 77, "magnetic_order": "antiferromagnetic", "kind_of_order_is_decided_in_this_method": false}, "notes_on_the_results": {"notes": ["With 2% less and more volume (steps of 0.02 in ln V), and the shape and atoms relaxed, in the same magnetic order, the pressure changes by +5.10 and −4.62 GPa, which is a bulk modulus of 243 GPa. Each 1% of volume changes a by 0.27%, b by 0.35% and c by 0.38%.", "The integral of the spin density's size, which is 0.32 μB per atom, changes by −11.29% when squeezed and by +12.38% when stretched, so d ln m/d ln V is 5.92.", "Its elastic constants didn't settle whether the structure is mechanically stable, and these results are for it with its symmetry kept.", "The remaining notes are on the crystal's structure and ground state.", "The magnetic order is undecided, since the lowest states are too close to rank with confidence."]}, "run_times": {"this_property": ["r²SCAN relaxation in a fixed cell, 8 runs (16 atoms, 352 k-points, spin-polarised): from 43 s to 2.5 min (both of those: 3 steps) on 16 vCPUs, summing to 14 min."]}}